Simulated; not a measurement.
{"formula": "Ba4CaMg5", "space_group": "P4/mmm", "property": "plasma frequency and Fermi velocity", "method": {"name": "r²SCAN", "program": "The DFT code and BoltzTraP2 26.3.1", "known_error": "In our tests on 28 metals, its plasma frequencies missed the measured ones by 13% in the median and were mostly too high, most of all in the magnets Fe and FeSn, at 1.7 and 2.6 times the measured."}, "notes": ["BoltzTraP2 interpolated the bands from 387 irreducible k-points. The sums over the Fermi surface are at 300 K, without spin–orbit coupling. The plasma frequency is Drude's, unscreened. All electrons are taken to have one mean free path λ, which isn't calculated. Correlations that make electrons heavier are left out."], "structure": {"cell": {"a": 4.284, "c": 21.646}, "sites": [["Ba", "2g", 0, 0, 0.1881], ["Ba", "2g", 0, 0, 0.3962], ["Ca", "1a", 0, 0, 0], ["Mg", "1d", 0.5, 0.5, 0.5], ["Mg", "2h", 0.5, 0.5, 0.0792], ["Mg", "2h", 0.5, 0.5, 0.2925]], "relaxed_in": "r²SCAN", "starting_structure": "a calculated one from the Alexandria database"}, "values": {"plasma_frequency_eV": 3.55, "rms_fermi_velocity_1e5_m_per_s": 4.94, "resistivity_times_mean_free_path_1e-16_ohm_m2": 20.2, "lowest_plasma_frequency_eV": 3.23, "highest_plasma_frequency_eV": 3.69, "resistivity_times_mean_free_path_along_best_axis_1e-16_ohm_m2": 18.2, "resistivity_times_mean_free_path_along_worst_axis_1e-16_ohm_m2": 25.6}, "ground_state": {"method": "r²SCAN", "program": "dft", "energy_above_hull_meV_per_atom": 32, "magnetic_order": "none"}, "notes_on_the_results": {"notes": ["The plasma frequency is 3.69 eV in the ab plane and 3.23 along c, with a root mean square of 3.55. On their own k-mesh, these sums have 0.78 states per eV and atom at the Fermi level.", "The resistivity times λ is 18.2 × 10⁻¹⁶ Ω m² in the ab plane and 25.6 along c, with a harmonic mean of 20.2."]}, "run_times": {"this_property": ["r²SCAN single point with band energies (10 atoms, 128 k-points, bands at 40 k-points): 18 s on 4 vCPUs (AMD EPYC).", "r²SCAN single point with band energies, 6 runs (10 atoms, 128 k-points): from 12 s (bands at 70 k-points) to 22 s (bands at 320 k-points) on 16 vCPUs (AMD EPYC), summing to 1.8 min.", "BoltzTraP2, band interpolation and Boltzmann transport, 4 runs (10 atoms, 11 bands): from 3 s (40 irreducible k-points) to 6 s (387 irreducible k-points) on 4 vCPUs (AMD EPYC), summing to 18 s.", "Together these used 31 vCPU-minutes."]}}